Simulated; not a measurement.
{"formula": "Pb3Bi2S6", "space_group": "Cmcm", "property": "the elastic constants, and the bulk, shear and Young's moduli", "method": {"name": "small strains, starting from the crystal as relaxed in r²SCAN+D3", "program": "our DFT code", "run_in": "r²SCAN+D3", "as_run": ["Our DFT code strained the relaxed crystal, in r²SCAN+D3."], "in_general": "The cell is strained slightly along each independent direction, its atoms are relaxed, and the elastic constants are read from the stresses, in the ground state's own method and magnetic order. The moduli are Hill's means for a dense polycrystal at 0 K. They say how a perfect crystal gives at first, and nothing of when it yields or breaks. Our DFT code, VASP or ABINIT gives the forces and stresses, and our own scripts fit the constants to them. Outside our DFT code they also relax the atoms, and they correct VASP's stress for its cutoff.", "caveats": ["The real crystal has Pb and Bi mixed almost equally on two sites. This is an ordered model of it, with Bi on the one that it seems to prefer."]}, "notes": ["Our DFT code strained the relaxed crystal, in r²SCAN+D3."], "values": {"bulk_modulus_in_GPa": 53, "shear_modulus_in_GPa": 21, "Young's_modulus_in_GPa": 56}, "structure": {"cell": {"a": 4.086, "b": 13.395, "c": 20.69}, "sites": [["Pb", "4c", 0, 0.1836, 0.25], ["Bi", "8f", 0, 0.0841, 0.6331], ["Pb", "8f", 0, 0.3568, 0.5469], ["S", "4a", 0, 0, 0], ["S", "4c", 0, 0.8298, 0.25], ["S", "8f", 0, 0.2734, 0.1051], ["S", "8f", 0, 0.451, 0.6643]], "relaxed_in": "r²SCAN+D3", "starting_structure": "a guess, made by exchanging Pb and Bi on two sites of an entry of the Crystallography Open Database"}, "notes_on_the_results": {"notes": ["Elastic constants in GPa (atoms relaxed under strains of about 1%, x along a and y in the plane of a and b): C₁₁ = 96.6, C₁₂ = 39.8, C₁₃ = 30.2, C₂₂ = 73.4, C₂₃ = 37.5, C₃₃ = 95.6, C₄₄ = 8.4, C₅₅ = 21.1, C₆₆ = 39.5.", "A polycrystal, by Hill's mean: bulk modulus 53.2 GPa, shear modulus 21.3 GPa, Young's modulus 56.5 GPa, Poisson's ratio 0.32."]}, "run_times": {"this_calculation": ["Our DFT code, r²SCAN+D3 relaxation in a fixed cell for the elastic constants, 7 runs (22 atoms, 90 k-points): from 58 s (5 steps) to 1.9 min (7 steps) on 16 vCPUs, summing to 9.0 min.", "Our DFT code, r²SCAN+D3 single point for the elastic constants (22 atoms, 90 k-points): 15 s on 16 vCPUs (AMD EPYC).", "Together these used 2.5 vCPU-hours."]}}